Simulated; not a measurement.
{"formula": "Sr2MgIn8", "space_group": "P4/mmm", "property": "optical response and colour of a metal", "method": {"name": "r²SCAN", "program": "dft", "known_error": "In our tests on 21 metals, its reflectance near 633 nm missed the measured one by 4 percentage points in the median, but by 19 to 28 in copper, TiN and AuAl₂, and in an earlier test by 38 in VN."}, "notes": ["The spectrum is that of independent particles, without local fields or spin–orbit coupling. The free electrons' damping isn't calculated, but taken as 0.1 eV. The transitions between bands are smeared by 0.1 eV, and their lifetimes, which would smooth peaks and dips, are left out.", "A reflectance is a flat surface's at normal incidence, and the colour is that of its mirror reflection in daylight. They and ε are means over polarisations. The film is free-standing and has that mean ε, and the sunlight is AM1.5G. The sphere is far smaller than the wavelength, and a value for a range is a mean over photon energy.", "The lowest plasmon is taken as the first energy at which ε₁ rises through zero with an ε₂ under 2, or under 5 if that zero is sharp. The strongest peak of energy loss can lie far higher. Over 8 eV ε₁ often grazes zero, so the plasmon can be many eV wide, and another zero could have counted. Its energy hasn't been tested against measurement."], "structure": {"cell": {"a": 4.974, "c": 12.362}, "sites": [["Sr", "2g", 0, 0, 0.3127], ["Mg", "1a", 0, 0, 0], ["In", "2e", 0, 0.5, 0.5], ["In", "2h", 0.5, 0.5, 0.3009], ["In", "4i", 0, 0.5, 0.1294]], "relaxed_in": "r²SCAN", "starting_structure": "a calculated one from the Alexandria database"}, "values": {"unscreened_plasma_energy_of_free_electrons_eV": 5.5, "least_unscreened_plasma_energy_over_polarisations_eV": 5.4, "polarisation_of_plasmon_and_onset": "none, as they are those of the mean ε", "lowest_plasmon_eV": 11.07, "interband_onset_eV": null, "reflectance_percent": {"450 nm": 78, "550 nm": 79, "633 nm": 80, "650 nm": 80}, "permittivity_at_633_nm": {"ε1": -22, "ε2": 15}, "interband_ε2": {"0.5 eV": 133, "0.75 eV": 76, "1 eV": 56, "1.25 eV": 40, "1.5 eV": 26, "2 eV": 14, "3 eV": 5.3, "5 eV": 3.9}, "plasmonic_quality_−ε1/ε2_at_633_nm": 1.5, "colour_CIELAB": {"L*": 91, "a*": 0, "b*": 1, "C*": 1}, "sunlight_absorbed_by_an_opaque_piece_percent": 19, "daylight_through_a_10_nm_film_percent": 24, "width_of_hyperbolic_range_eV": 0.0, "absorption_of_a_small_sphere_in_water_um2_per_um3": {"400 to 700 nm": 12, "700 to 1350 nm": 2.2}, "mean_interband_ε2_from_800_to_2500_nm": 59}, "ground_state": {"method": "r²SCAN", "program": "dft", "energy_above_hull_meV_per_atom": 93, "magnetic_order": "none"}, "notes_on_the_results": {"notes": ["The free electrons' plasma energy is 5.50 eV (5.6 across c and 5.4 along c). With the transitions between bands, the lowest plasmon lies at 11.07 eV, where the mean ε₁ rises through zero and ε₂, with the free electrons' part, is 0.22.", "The mean ε₂ of the transitions between bands is already over 1 at 0.3 eV, the lowest energy that is looked at, so no onset is given. A clear window, in which it stays under 1 just above the plasmon, is looked for only where the plasmon lies under 5 eV.", "The absorption of a small sphere of it in water has no strong, clear peak between 0.5 and 5 eV, but rises to 135 μm² per μm³ by 5 eV. The sphere's plasmon needs ε₁ near −3.5 and a small ε₂."]}, "run_times": {"this_property": ["r²SCAN single point with independent-particle optics (11 atoms, 196 k-points, 98-point k-mesh for the optics, 163 bands, k·p interpolation between the k-points): 2.1 min on 4 vCPUs (AMD EPYC)."]}}